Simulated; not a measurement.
{"formula": "InGeTaO6", "space_group": "P-31c", "property": "band gap under pressure", "method": {"name": "r²SCAN, from cells of slightly less and more volume with the shape and atoms relaxed, at 0 K", "program": "dft", "known_error": "In our tests of r²SCAN on nine mostly stiff crystals without moments, the gap's dE/d ln V was on average 1.0 eV from the measured one and its dE/dP 7 meV per GPa, though a soft crystal's error per GPa can be many times that."}, "notes": ["The slopes leave out spin–orbit coupling, which can change them.", "The remaining notes are on the crystal's structure and ground state.", "In a wide-gap oxide of Ti, V, Nb, Ta, Mo or W, the gap in r²SCAN is typically 0 to 15% below the measured edge of absorption, by our tests."], "values": {"gap_slope_with_pressure_meV_per_GPa": 47.2, "gap_slope_with_log_volume_eV": -8.5, "least_direct_gap_slope_with_log_volume_eV": -7.98, "hydrostatic_bulk_modulus_GPa": 180}, "structure": {"cell": {"a": 5.074, "c": 9.168}, "sites": [["In", "2b", 0, 0, 0], ["Ge", "2c", "1/3", "2/3", 0.25], ["Ta", "2d", "2/3", "1/3", 0.25], ["O", "12i", 0.0131, 0.3636, 0.1361]], "relaxed_in": "r²SCAN", "starting_structure": "a calculated one from the Alexandria database"}, "ground_state": {"method": "r²SCAN", "program": "dft", "energy_above_hull_meV_per_atom": 75, "band_gap_eV": 3.68, "band_gap_with_spin_orbit_eV": 3.69, "magnetic_order": "none"}, "notes_on_the_results": {"notes": ["With 2% less and more volume (steps of 0.02 in ln V), and the shape and atoms relaxed, the pressure changes by +3.78 and −3.43 GPa, which is a bulk modulus of 180 GPa. Each 1% of volume changes a by 0.22% and c by 0.57%.", "The r²SCAN gap changes by +166 meV when squeezed and by −174 meV when stretched, so dE/d ln V is −8.50 eV and dE/dP is 47.2 meV per GPa.", "The least direct gap changes by +156 meV when squeezed and by −163 meV when stretched, so its dE/d ln V is −7.98 eV and its dE/dP is 44.3 meV per GPa."]}, "run_times": {"this_property": ["r²SCAN relaxation in a fixed cell, 5 runs (18 atoms, 256 k-points): from 10 s (1 step) to 25 s (4 steps) on 16 vCPUs (Intel Xeon), summing to 81 s.", "r²SCAN single point with band energies, 3 runs (18 atoms, 48 k-points, bands at 26 k-points): 14 s each on 4 vCPUs (Intel Xeon), summing to 42 s.", "Together these used 24 vCPU-minutes."]}}